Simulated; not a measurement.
{"material": "Pnma Co₂Si(001) on P6₃/mmc Ta₂AlC(0001)", "family": "joints between two conductors", "design": {"substrate": "Ta2AlC", "film": "Co2Si", "fit": 1}, "method": "One abrupt interface between two stoichiometric slabs in vacuum, at 0 K, with the film strained to the substrate. Indices are on the axes of each space group's standard setting. Each crystal was relaxed beforehand in r²SCAN+rVV10 in VASP. The learned potential PET-MAD ranked its faces and endings, and with D3 chose the arrangement, and but for magnetic metals and some other magnets set the film's thinning and inner displacements and each slab's far face, which DFT holds as they are. r²SCAN+rVV10 in our DFT code (PAW, 480 eV, dipole correction) relaxed up to 6 Å on each side of the interface, and the same atoms of each slab alone, for up to three pairs of endings. The values are those of the pair with the highest work of separation less the cost of its two cuts, which is the potential's less what the bare slabs gain in DFT.", "check_against_measurements": {"summary": "The works were compared with published values for 30 pairs. The 6 pairs of solid elements, whose values rest on estimated surface energies, were 0.27 J/m² off (root mean square), but the 24 of a metal on a carbide, nitride or boride, mostly measured as liquid drops and then raised by 28% (the median by which the solid metals' calculated surface energies exceed their liquids' measured surface tensions), were 1.3 J/m² too high on average, and their differences hardly beat predicting none (1.15 against 1.26 J/m²). The work functions of 41 faces, nearly all of elements, were 0.31 eV off, and 0.11 eV too low on average. Works between other compounds, and the distance, are unchecked. About a fifth of the library was added after this comparison: most of its magnets, ordered alloys and semimetals, every crystal of over 24 atoms, and those with Pr, Nd or a noble gas.", "properties": {"work of separation": {"bar": "missed, with an error in a change of 1.18 J/m², against a bar of 0.45 and 1.44 for predicting no change", "least_change_taken_as_resolved": "1.45 J/m²"}, "contact potential": {"bar": "missed, with an error in a change of 0.41 eV, against a bar of 0.30 and 0.82 for predicting no change", "least_change_taken_as_resolved": "0.45 eV"}}}, "warnings": ["Co₂Si is taken to have no magnetic order, and so has no spin here, whether or not r²SCAN would give it a moment.", "Nothing tests how far the two crystals would react in time, or whether this interface could be grown. Other faces, endings or oxygen contents can give very different values."], "substrate": {"formula": "Ta2AlC", "space_group": "P6_3/mmc", "lattice_lengths_A": [3.068, 3.068, 13.912], "face": "(0001)", "cells_in_the_ending": 1, "outer_planes_before_relaxing": "Ta, C at 1.3 Å, Ta at 2.5 Å", "on_the_relaxed_bare_face": "each element's outermost atom lies at a depth of 0.0 Å for Ta, 1.2 Å for C and 4.7 Å for Al", "bare_work_function_eV": 5.15}, "film": {"formula": "Co2Si", "space_group": "Pnma", "lattice_lengths_A": [4.798, 3.659, 6.982], "face": "(001)", "cells_in_the_ending": 1, "outer_planes_before_relaxing": "CoSi, Co at 1.1 Å, Co at 1.5 Å, CoSi at 2.4 Å", "on_the_relaxed_bare_face": "each element's outermost atom lies at a depth of 0.0 Å for Co and 0.2 Å for Si", "note": "The lattice lengths are the unstrained crystal's, and the bare levels the strained film's.", "bare_work_function_eV": 4.71}, "fit": "6 cells of Co₂Si(001) on 12 of Ta₂AlC(0001), with [100] along [1-210], in 97.8 Å² and 240 atoms; the film is strained by −3.2% and −4.1% in the plane and +3.2% along its normal", "values": {"work_of_separation_J_per_m2": 4.94, "shortest_distance_across_A": 2.3, "contact_potential_eV": -0.44}, "standard_errors": {}, "definitions": {"work_of_separation_J_per_m2": "The energy to part the interface into two relaxed slabs, with the film still strained.", "shortest_distance_across_A": "The shortest distance between an atom of the substrate and one of the film.", "contact_potential_eV": "The film's work function less the substrate's, on the bare faces that join."}, "search": ["the learned potential PET-MAD, with D3's dispersion, relaxed 32 placings of 2 pairs of endings, and has a work of separation of 5.21 J/m² for this one", "Ta₂AlC ends, before relaxing and in one cell of its face, in Ta, C at 1.3 Å, Ta at 2.5 Å", "Co₂Si ends, before relaxing and in one cell of its face, in CoSi, Co at 1.1 Å, Co at 1.5 Å, CoSi at 2.4 Å"], "other_endings": ["in the same DFT with Ta₂AlC ending in Al, Ta at 2.2 Å, which ranks 1.42 J/m² behind: contact potential +0.40 eV and work of separation 3.59 J/m², with a bare work function of 4.31 eV for Ta₂AlC and Co–Al nearest across (its joined cell's furthest atom, of Al, moved 0.56 Å)"], "bonding": "shortest distance across 2.30 Å (Co–Ta, the film's atom first); contacts within 1.17 times their covalent radii and 0.7 Å of both atoms' shortest: Co–Ta 17.4 per nm² at 2.30–3.31 Å, Si–Ta 15.3 per nm² at 2.52–3.09 Å", "structure": {"cell_A": [[-4.602, -7.97, 0.0], [9.204, -5.314, 0.0], [0.0, 0.0, 40.32]], "symbols": "Al Ta C Ta Al Ta C Ta Al Ta C Ta Al Ta C Ta Al Ta C Ta Al Ta C Ta Al Ta C Ta Al Ta C Ta Al Ta C Ta Al Ta C Ta Al Ta C Ta Al Ta C Ta Al Ta C Ta Al Ta C Ta Al Ta C Ta Al Ta C Ta Al Ta C Ta Al Ta C Ta Al Ta C Ta Al Ta C Ta Al Ta C Ta Al Ta C Ta Al Ta C Ta Al Ta C Ta Co Si Co Co Si Co Co Si Co Co Si Co Co Si Co Co Si Co Co Si Co Co Si Co Co Si Co Co Si Co Co Si Co Co Si Co Co Si Co Co Si Co Co Si Co Co Si Co Co Si Co Co Si Co Co Si Co Co Si Co Co Si Co Co Si Co Co Si Co Co Si Co Co Si Co Co Si Co Co Si Co Co Si Co Co Si Co Co Si Co Co Si Co Co Si Co Co Si Co Co Si Co Co Si Co Co Si Co Co Si Co Co Si Co Co Si Co Co Si Co Co Si Co Co Si Co Co Si Co Co Si Co Co Si Co Co Si Co Co Si Co Co Si Co", "substrate_atoms": 96, "positions_from_the_learned_potential_A": [[-1.53, -6.2, 6.76], [-0.0, -7.08, 8.99], [-1.53, -7.97, 10.24], [-1.53, -6.2, 11.51], [0.0, -7.08, 13.73], [-1.56, -6.19, 16.03], [-1.52, -7.97, 17.28], [0.08, -7.13, 18.5], [6.14, -8.86, 6.76], [-1.54, -4.43, 8.99], [-3.07, -5.31, 10.24], [6.14, -8.86, 11.51], [-1.53, -4.43, 13.73], [6.17, -8.88, 16.01], [6.11, -10.63, 17.35], [-1.54, -4.46, 18.63], [3.07, -8.86, 6.76], [4.6, -9.74, 8.99], [3.07, -10.63, 10.24], [3.07, -8.86, 11.51], [4.6, -9.74, 13.73], [3.11, -8.88, 15.9], [3.08, -10.65, 17.17], [4.52, -9.7, 18.51], [1.53, -6.2, 6.76], [3.07, -7.08, 8.99], [1.53, -7.97, 10.24], [1.53, -6.2, 11.51], [3.07, -7.08, 13.73], [1.5, -6.17, 15.9], [1.51, -7.95, 17.05], [3.05, -7.09, 18.29], [0.0, -3.55, 6.76], [1.53, -4.43, 8.99], [0.0, -5.31, 10.24], [0.0, -3.54, 11.51], [1.53, -4.43, 13.73], [-0.02, -3.54, 16.02], [0.01, -5.33, 17.28], [1.62, -4.46, 18.47], [7.67, -6.2, 6.76], [-0.0, -1.77, 8.99], [-1.53, -2.66, 10.24], [7.67, -6.2, 11.51], [0.0, -1.77, 13.73], [7.71, -6.22, 16.0], [-1.53, -2.67, 17.34], [-0.02, -1.81, 18.67], [4.6, -6.2, 6.76], [6.13, -7.08, 8.99], [4.6, -7.97, 10.24], [4.6, -6.2, 11.51], [6.14, -7.08, 13.73], [4.62, -6.22, 15.89], [4.62, -7.97, 17.18], [6.08, -7.02, 18.47], [3.07, -3.55, 6.76], [4.6, -4.43, 8.99], [3.07, -5.31, 10.24], [3.07, -3.54, 11.51], [4.6, -4.43, 13.73], [3.03, -3.52, 15.91], [3.08, -5.32, 17.08], [4.59, -4.42, 18.32], [1.53, -0.89, 6.76], [-1.54, -9.74, 8.99], [1.53, -2.66, 10.24], [1.53, -0.89, 11.51], [-1.53, -9.74, 13.73], [-3.09, -8.84, 16.03], [1.51, -2.65, 17.28], [3.14, -1.82, 18.47], [4.6, -11.52, 6.76], [-3.07, -7.08, 8.99], [-4.6, -7.97, 10.24], [4.6, -11.51, 11.51], [-3.07, -7.08, 13.73], [4.64, -11.54, 16.01], [0.01, -0.02, 17.37], [-3.06, -7.08, 18.69], [6.14, -3.55, 6.76], [3.07, -12.4, 8.99], [6.14, -5.31, 10.24], [6.14, -3.54, 11.51], [3.07, -12.4, 13.73], [1.56, -11.52, 15.89], [6.13, -5.31, 17.14], [7.61, -4.41, 18.47], [0.0, -8.86, 6.76], [1.53, -9.74, 8.99], [0.0, -10.63, 10.24], [0.0, -8.86, 11.51], [1.53, -9.74, 13.73], [-0.05, -8.84, 15.9], [0.01, -10.63, 17.08], [1.53, -9.71, 18.28], [-0.2, -2.1, 33.56], [-1.33, -4.05, 33.39], [1.92, -1.97, 32.55], [0.76, -3.98, 32.23], [-0.24, -2.16, 31.31], [-1.41, -4.19, 31.01], [1.63, -2.46, 30.14], [0.45, -4.52, 29.83], [-0.56, -2.71, 28.99], [-1.71, -4.7, 28.6], [1.59, -2.54, 27.79], [0.47, -4.47, 27.48], [-0.26, -2.19, 26.56], [-1.37, -4.12, 26.24], [1.92, -1.95, 25.43], [0.78, -3.95, 25.05], [-0.22, -2.13, 24.21], [-1.42, -4.2, 23.95], [1.63, -2.45, 22.99], [0.46, -4.48, 22.77], [-0.54, -2.67, 21.81], [-1.68, -4.68, 21.64], [1.6, -2.63, 20.66], [0.33, -4.5, 20.43], [-2.5, -6.09, 33.56], [-3.63, -8.03, 33.39], [-0.38, -5.95, 32.55], [-1.54, -7.96, 32.23], [-2.54, -6.15, 31.31], [-3.71, -8.18, 31.01], [-0.67, -6.45, 30.14], [-1.86, -8.51, 29.83], [-2.86, -6.7, 28.99], [0.59, -0.72, 28.6], [-0.71, -6.53, 27.79], [-1.83, -8.45, 27.48], [-2.56, -6.18, 26.56], [-3.67, -8.11, 26.24], [-0.37, -5.95, 25.44], [-1.51, -7.93, 25.04], [-2.53, -6.13, 24.2], [-3.72, -8.18, 23.89], [-0.65, -6.46, 23.01], [-1.82, -8.49, 22.76], [-2.87, -6.71, 21.88], [0.58, -0.69, 21.36], [-0.91, -6.49, 20.72], [-1.84, -8.49, 20.44], [2.87, -3.87, 33.56], [1.74, -5.82, 33.39], [4.99, -3.74, 32.55], [3.83, -5.75, 32.23], [2.83, -3.94, 31.31], [1.66, -5.96, 31.01], [4.7, -4.24, 30.14], [3.51, -6.29, 29.83], [2.51, -4.48, 28.99], [1.36, -6.48, 28.6], [4.65, -4.31, 27.79], [3.54, -6.24, 27.48], [2.81, -3.97, 26.56], [1.7, -5.89, 26.24], [4.99, -3.73, 25.45], [3.84, -5.72, 25.04], [2.82, -3.92, 24.2], [1.66, -5.98, 23.86], [4.7, -4.23, 23.06], [3.52, -6.27, 22.7], [2.48, -4.48, 21.81], [1.36, -6.47, 21.31], [4.63, -4.37, 20.87], [3.59, -6.18, 20.35], [0.56, -7.86, 33.56], [-0.56, -9.8, 33.39], [2.68, -7.73, 32.55], [1.53, -9.73, 32.23], [0.53, -7.92, 31.31], [-0.64, -9.95, 31.01], [2.4, -8.22, 30.14], [1.21, -10.28, 29.83], [0.21, -8.47, 28.99], [3.66, -2.49, 28.6], [2.35, -8.3, 27.79], [1.24, -10.22, 27.48], [0.51, -7.95, 26.56], [-0.6, -9.88, 26.24], [2.69, -7.71, 25.41], [1.54, -9.7, 25.05], [0.56, -7.91, 24.19], [-0.65, -9.97, 23.91], [2.4, -8.2, 22.92], [1.23, -10.23, 22.77], [0.24, -8.46, 21.75], [3.65, -2.46, 21.52], [2.3, -8.4, 20.51], [1.13, -10.44, 20.43], [5.93, -5.64, 33.56], [4.81, -7.59, 33.39], [8.05, -5.51, 32.55], [6.89, -7.52, 32.23], [5.9, -5.71, 31.31], [4.72, -7.74, 31.01], [7.77, -6.01, 30.14], [6.58, -8.06, 29.83], [5.58, -6.26, 28.99], [4.43, -8.25, 28.6], [7.72, -6.09, 27.79], [6.61, -8.01, 27.48], [5.88, -5.74, 26.56], [4.76, -7.66, 26.24], [8.06, -5.5, 25.43], [6.91, -7.49, 25.05], [5.91, -5.7, 24.2], [4.71, -7.74, 23.87], [7.78, -6.01, 22.99], [6.6, -8.04, 22.78], [5.61, -6.27, 21.81], [4.42, -8.23, 21.34], [7.64, -6.12, 20.62], [6.63, -8.17, 20.44], [3.63, -9.63, 33.56], [2.51, -11.57, 33.39], [5.75, -9.5, 32.55], [4.59, -11.5, 32.23], [3.59, -9.69, 31.31], [2.42, -11.72, 31.01], [5.47, -9.99, 30.14], [4.28, -12.05, 29.83], [3.28, -10.24, 28.99], [6.73, -4.26, 28.6], [5.42, -10.07, 27.79], [4.31, -12.0, 27.48], [3.58, -9.72, 26.56], [2.46, -11.65, 26.24], [5.75, -9.48, 25.44], [4.6, -11.46, 25.05], [3.58, -9.65, 24.19], [2.41, -11.73, 23.91], [5.44, -9.98, 23.03], [4.27, -12.01, 22.76], [3.26, -10.2, 21.78], [6.78, -4.26, 21.51], [5.54, -10.18, 20.78], [4.29, -11.96, 20.43]], "relaxed_positions_A": [[-1.53, -6.2, 6.76], [-0.0, -7.08, 8.99], [-1.53, -7.97, 10.24], [-1.53, -6.2, 11.51], [0.0, -7.08, 13.73], [-1.54, -6.19, 16.01], [-1.52, -7.97, 17.27], [0.06, -7.12, 18.5], [6.14, -8.86, 6.76], [-1.54, -4.43, 8.99], [-3.07, -5.31, 10.24], [6.14, -8.86, 11.51], [-1.53, -4.43, 13.73], [6.18, -8.86, 16.03], [6.12, -10.61, 17.33], [-1.54, -4.45, 18.63], [3.07, -8.86, 6.76], [4.6, -9.74, 8.99], [3.07, -10.63, 10.24], [3.07, -8.86, 11.51], [4.6, -9.74, 13.73], [3.11, -8.87, 15.9], [3.08, -10.63, 17.19], [4.53, -9.69, 18.53], [1.53, -6.2, 6.76], [3.07, -7.08, 8.99], [1.53, -7.97, 10.24], [1.53, -6.2, 11.51], [3.07, -7.08, 13.73], [1.51, -6.17, 15.91], [1.52, -7.96, 17.07], [3.03, -7.09, 18.3], [0.0, -3.55, 6.76], [1.53, -4.43, 8.99], [0.0, -5.31, 10.24], [0.0, -3.54, 11.51], [1.53, -4.43, 13.73], [-0.01, -3.54, 16.03], [0.01, -5.32, 17.28], [1.62, -4.46, 18.49], [7.67, -6.2, 6.76], [-0.0, -1.77, 8.99], [-1.53, -2.66, 10.24], [7.67, -6.2, 11.51], [0.0, -1.77, 13.73], [7.72, -6.22, 16.02], [-1.52, -2.65, 17.34], [-0.01, -1.79, 18.69], [4.6, -6.2, 6.76], [6.13, -7.08, 8.99], [4.6, -7.97, 10.24], [4.6, -6.2, 11.51], [6.14, -7.08, 13.73], [4.62, -6.21, 15.9], [4.62, -7.96, 17.2], [6.1, -7.01, 18.49], [3.07, -3.55, 6.76], [4.6, -4.43, 8.99], [3.07, -5.31, 10.24], [3.07, -3.54, 11.51], [4.6, -4.43, 13.73], [3.04, -3.52, 15.91], [3.09, -5.31, 17.1], [4.58, -4.41, 18.33], [1.53, -0.89, 6.76], [-1.54, -9.74, 8.99], [1.53, -2.66, 10.24], [1.53, -0.89, 11.51], [-1.53, -9.74, 13.73], [-3.08, -8.85, 16.03], [1.52, -2.65, 17.28], [3.13, -1.81, 18.47], [4.6, -11.52, 6.76], [-3.07, -7.08, 8.99], [-4.6, -7.97, 10.24], [4.6, -11.51, 11.51], [-3.07, -7.08, 13.73], [4.64, -11.54, 16.03], [0.02, -0.0, 17.36], [-3.05, -7.05, 18.65], [6.14, -3.55, 6.76], [3.07, -12.4, 8.99], [6.14, -5.31, 10.24], [6.14, -3.54, 11.51], [3.07, -12.4, 13.73], [1.57, -11.51, 15.9], [6.13, -5.3, 17.16], [7.61, -4.4, 18.48], [0.0, -8.86, 6.76], [1.53, -9.74, 8.99], [0.0, -10.63, 10.24], [0.0, -8.86, 11.51], [1.53, -9.74, 13.73], [-0.03, -8.83, 15.91], [0.01, -10.63, 17.1], [1.53, -9.7, 18.3], [-0.22, -2.14, 33.63], [-1.35, -4.08, 33.47], [1.89, -2.0, 32.63], [0.74, -4.01, 32.31], [-0.26, -2.2, 31.39], [-1.43, -4.23, 31.09], [1.61, -2.5, 30.22], [0.42, -4.55, 29.91], [-0.58, -2.75, 29.07], [-1.73, -4.74, 28.68], [1.56, -2.58, 27.87], [0.45, -4.5, 27.56], [-0.28, -2.23, 26.64], [-1.39, -4.15, 26.32], [1.89, -2.0, 25.5], [0.74, -4.0, 25.1], [-0.24, -2.16, 24.27], [-1.43, -4.23, 24.0], [1.61, -2.49, 23.05], [0.44, -4.53, 22.77], [-0.56, -2.69, 21.83], [-1.7, -4.7, 21.7], [1.61, -2.65, 20.7], [0.29, -4.47, 20.43], [-2.53, -6.12, 33.63], [-3.65, -8.07, 33.47], [-0.41, -5.99, 32.63], [-1.56, -8.0, 32.31], [-2.56, -6.18, 31.39], [-3.73, -8.21, 31.09], [-0.69, -6.48, 30.22], [-1.88, -8.54, 29.91], [-2.88, -6.73, 29.07], [0.57, -0.75, 28.68], [-0.74, -6.56, 27.87], [-1.85, -8.49, 27.56], [-2.58, -6.21, 26.64], [-3.69, -8.14, 26.32], [-0.4, -5.99, 25.49], [-1.54, -7.99, 25.09], [-2.54, -6.16, 24.26], [-3.73, -8.21, 23.95], [-0.65, -6.52, 23.05], [-1.83, -8.53, 22.75], [-2.87, -6.72, 21.96], [0.56, -0.72, 21.42], [-0.94, -6.5, 20.73], [-1.92, -8.5, 20.41], [2.84, -3.91, 33.63], [1.72, -5.85, 33.47], [4.96, -3.77, 32.63], [3.8, -5.78, 32.31], [2.81, -3.97, 31.39], [1.63, -6.0, 31.09], [4.68, -4.27, 30.22], [3.49, -6.33, 29.91], [2.49, -4.52, 29.07], [1.34, -6.51, 28.68], [4.63, -4.35, 27.87], [3.52, -6.27, 27.56], [2.79, -4.0, 26.64], [1.67, -5.93, 26.32], [4.96, -3.78, 25.51], [3.81, -5.77, 25.09], [2.8, -3.96, 24.26], [1.65, -6.01, 23.93], [4.69, -4.26, 23.09], [3.5, -6.31, 22.71], [2.48, -4.49, 21.86], [1.34, -6.46, 21.27], [4.61, -4.38, 20.88], [3.59, -6.19, 20.37], [0.54, -7.89, 33.63], [-0.59, -9.84, 33.47], [2.66, -7.76, 32.63], [1.5, -9.77, 32.31], [0.5, -7.96, 31.39], [-0.67, -9.98, 31.09], [2.38, -8.25, 30.22], [1.19, -10.31, 29.91], [0.19, -8.5, 29.07], [3.64, -2.52, 28.68], [2.33, -8.33, 27.87], [1.22, -10.26, 27.56], [0.49, -7.98, 26.64], [-0.63, -9.91, 26.32], [2.66, -7.76, 25.48], [1.51, -9.75, 25.1], [0.54, -7.94, 24.25], [-0.68, -10.01, 23.99], [2.37, -8.23, 22.94], [1.2, -10.24, 22.78], [0.24, -8.46, 21.65], [3.64, -2.47, 21.59], [2.31, -8.4, 20.53], [1.11, -10.47, 20.43], [5.91, -5.68, 33.63], [4.78, -7.62, 33.47], [8.03, -5.55, 32.63], [6.87, -7.55, 32.31], [5.87, -5.74, 31.39], [4.7, -7.77, 31.09], [7.75, -6.04, 30.22], [6.56, -8.1, 29.91], [5.56, -6.29, 29.07], [4.41, -8.28, 28.68], [7.7, -6.12, 27.87], [6.59, -8.04, 27.56], [5.85, -5.77, 26.64], [4.74, -7.7, 26.32], [8.03, -5.54, 25.49], [6.88, -7.54, 25.1], [5.89, -5.72, 24.26], [4.68, -7.76, 23.93], [7.76, -6.04, 23.05], [6.57, -8.08, 22.78], [5.59, -6.28, 21.86], [4.43, -8.25, 21.35], [7.61, -6.13, 20.64], [6.65, -8.2, 20.43], [3.61, -9.66, 33.63], [2.48, -11.61, 33.47], [5.73, -9.53, 32.63], [4.57, -11.54, 32.31], [3.57, -9.73, 31.39], [2.4, -11.75, 31.09], [5.44, -10.03, 30.22], [4.26, -12.08, 29.91], [3.26, -10.27, 29.07], [6.71, -4.3, 28.68], [5.4, -10.1, 27.87], [4.29, -12.03, 27.56], [3.55, -9.76, 26.64], [2.44, -11.68, 26.32], [5.72, -9.53, 25.5], [4.57, -11.51, 25.09], [3.56, -9.68, 24.25], [2.39, -11.75, 23.96], [5.4, -10.01, 23.08], [4.24, -12.05, 22.74], [3.24, -10.21, 21.75], [6.76, -4.28, 21.55], [5.54, -10.22, 20.8], [4.33, -12.02, 20.41]], "largest_force_eV_per_A": 0.035}, "notes_on_the_results": {"warnings": ["Co₂Si relaxed to a volume 6% under that of the measured structure from which it started."]}, "run_times": ["structure search with the learned potential PET-MAD and D3 (240 atoms): 477 s on 16 vCPUs (AMD EPYC).", "r²SCAN+rVV10 relaxation of a slab in our DFT code, 5 runs (96 to 240 atoms): 41 to 1,063 s each on 16 vCPUs (AMD EPYC).", "r²SCAN+rVV10 single point of a slab in our DFT code, 2 runs (240 atoms): 863 to 976 s each on 60 vCPUs (Intel Xeon).", "r²SCAN+rVV10 single point of a slab in our DFT code, 3 runs (96 to 144 atoms): 40 to 386 s each on 16 vCPUs (AMD EPYC)."]}